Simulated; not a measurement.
{"series": "Sc(MeCp)* → Sc* + (MeCp)* (MeCp is methylcyclopentadienyl, C6H7), on the clean faces of conductors", "what_changes": "the face", "about": "These values are gathered from the members' own records, and the series may have further members that aren't given here. A pair of members is compared in the methods that have both. The methods disagree on it if two put it in opposite orders, each by more than any stated margin, and it's otherwise too close to tell if one is within that margin. Signs are counted likewise. A percentage is null where the mean size is within the margin. Agreement between methods doesn't show that they're right.", "quantities": [{"quantity": "the reaction's energy, in eV", "methods_and_checks": ["Plane-wave PAW DFT. rev-vdW-DF2 made the structures and vibrations, from starts that learned potentials proposed, and r²SCAN+rVV10, optB88-vdW and RPBE are single points on those structures. optB88-vdW is close kin to rev-vdW-DF2, so their agreement shows little, and RPBE has no dispersion, so it binds large fragments too weakly. A star marks what is adsorbed. Each fragment is alone in its cell on a clean face, where a film that grows is crowded and rough. Energies are electronic, with no zero-point energy unless they say so. Against 9 binding energies of H, O and small molecules on Ru, Rh and Ir, derived from measurements, the mean absolute error was 0.33 eV (29% of the mean size) in rev-vdW-DF2, 0.49 (43%) in r²SCAN+rVV10, 0.33 (29%) in optB88-vdW and 0.29 (25%) in RPBE. In rev-vdW-DF2, all of them were too strong. RPBE's error is mostly that of NH₃ and two alkanes, which it binds too weakly or not at all. In rev-vdW-DF2, 7 differences between them of over 0.2 eV (0.61 on average) were 25% off, and 100% had the right sign. So rev-vdW-DF2 missed our pass mark (0.2 eV and 25%, with differences under 50% off and 85% right in sign). Trends between faces are barely tested. No measured case had a halogen, a precursor or a large ligand, or was on Mo or a compound. In all 26 whole reactions that were checked against tabulated enthalpies (of metal halides, carbonyls and RuO₄), all four methods put the way from the gaseous precursor to the film too far uphill, by a mean 1.6 to 1.9 eV a molecule (47% to 57% of the mean size). Their spread doesn't show this error, and how it's shared among the steps is unknown."], "members": [{"member": "Al₃Sc(111)", "rev-vdW-DF2": 1.3, "r²SCAN+rVV10": 1.56, "optB88-vdW": 1.35, "RPBE": 1.69}, {"member": "ScSi(010)", "rev-vdW-DF2": 0.67, "r²SCAN+rVV10": 0.85, "optB88-vdW": 0.63, "RPBE": 0.86}], "agreement": {"margin": 0.05, "all methods but RPBE": {"on_each_member's_sign": {"agree": 2, "disagree": 0}, "on_each_pair's_order": {"agree": 1, "disagree": 0}}, "all methods": {"on_each_member's_sign": {"agree": 2, "disagree": 0}, "on_each_pair's_order": {"agree": 1, "disagree": 0}}, "r²SCAN+rVV10 against rev-vdW-DF2": {"on_each_member's_sign": {"agree": 2, "disagree": 0}, "on_each_pair's_order": {"agree": 1, "disagree": 0}, "mean_difference": 0.22, "mean_absolute_difference_as_percent_of_the_mean_size": 22.3, "mean_absolute_difference_in_changes_between_members_as_percent_of_their_mean_size": 12.7}, "optB88-vdW against rev-vdW-DF2": {"on_each_member's_sign": {"agree": 2, "disagree": 0}, "on_each_pair's_order": {"agree": 1, "disagree": 0}, "mean_difference": 0.005, "mean_absolute_difference_as_percent_of_the_mean_size": 4.6, "mean_absolute_difference_in_changes_between_members_as_percent_of_their_mean_size": 14.3}, "RPBE against rev-vdW-DF2": {"on_each_member's_sign": {"agree": 2, "disagree": 0}, "on_each_pair's_order": {"agree": 1, "disagree": 0}, "mean_difference": 0.29, "mean_absolute_difference_as_percent_of_the_mean_size": 29.4, "mean_absolute_difference_in_changes_between_members_as_percent_of_their_mean_size": 31.7}}}, {"quantity": "the barrier, as the rise from the reactants to the highest of them, the top and the products, in eV", "methods_and_checks": ["Plane-wave PAW DFT. rev-vdW-DF2 made the structures and vibrations, from starts that learned potentials proposed, and r²SCAN+rVV10, optB88-vdW and RPBE are single points on those structures. optB88-vdW is close kin to rev-vdW-DF2, so their agreement shows little, and RPBE has no dispersion, so it binds large fragments too weakly. A star marks what is adsorbed. Each fragment is alone in its cell on a clean face, where a film that grows is crowded and rough. Energies are electronic, with no zero-point energy unless they say so. Against 15 barriers of small molecules on Ru, Rh, Ir and NiAl, derived from measurements (three are those of functionals that match molecular beams, one of them RPBE), the mean absolute error was 0.41 eV (46% of the mean size) in rev-vdW-DF2, 0.50 (55%) in r²SCAN+rVV10, 0.35 (39%) in optB88-vdW and 0.16 (18%) in RPBE. On average rev-vdW-DF2 put the 7 from the gas 0.56 eV (77%) too low, the 5 splittings on the surface 0.29 eV (31%) too low and the 3 recombinations 0.28 eV (22%) too high. In rev-vdW-DF2, 29 differences between them of over 0.2 eV (0.87 on average) were 58% off, and 86% had the right sign. So rev-vdW-DF2 missed our pass mark (0.2 eV and 25%, with differences under 50% off and 85% right in sign). RPBE met it. Trends between faces are barely tested. No measured case had a halogen, a precursor or a large ligand, or was on Mo or a silicide. In all 26 whole reactions that were checked against tabulated enthalpies (of metal halides, carbonyls and RuO₄), all four methods put the way from the gaseous precursor to the film too far uphill, by a mean 1.6 to 1.9 eV a molecule (47% to 57% of the mean size). Their spread doesn't show this error, and how it's shared among the steps is unknown."], "members": [{"member": "Al₃Sc(111)", "rev-vdW-DF2": 2.02, "r²SCAN+rVV10": 2.44, "optB88-vdW": 2.04, "RPBE": 2.39}, {"member": "ScSi(010)", "note": "On a rigid slab the saddle has no imaginary mode, so its lowest one is left out of the rates.", "rev-vdW-DF2": 1.05, "r²SCAN+rVV10": 1.23, "optB88-vdW": 1.0, "RPBE": 1.39}], "agreement": {"margin": 0.05, "all methods but RPBE": {"on_each_member's_sign": {"agree": 2, "disagree": 0}, "on_each_pair's_order": {"agree": 1, "disagree": 0}}, "all methods": {"on_each_member's_sign": {"agree": 2, "disagree": 0}, "on_each_pair's_order": {"agree": 1, "disagree": 0}}, "r²SCAN+rVV10 against rev-vdW-DF2": {"on_each_member's_sign": {"agree": 2, "disagree": 0}, "on_each_pair's_order": {"agree": 1, "disagree": 0}, "mean_difference": 0.3, "mean_absolute_difference_as_percent_of_the_mean_size": 19.5, "mean_absolute_difference_in_changes_between_members_as_percent_of_their_mean_size": 24.7}, "optB88-vdW against rev-vdW-DF2": {"on_each_member's_sign": {"agree": 2, "disagree": 0}, "on_each_pair's_order": {"agree": 1, "disagree": 0}, "mean_difference": -0.015, "mean_absolute_difference_as_percent_of_the_mean_size": 2.3, "mean_absolute_difference_in_changes_between_members_as_percent_of_their_mean_size": 7.2}, "RPBE against rev-vdW-DF2": {"on_each_member's_sign": {"agree": 2, "disagree": 0}, "on_each_pair's_order": {"agree": 1, "disagree": 0}, "mean_difference": 0.355, "mean_absolute_difference_as_percent_of_the_mean_size": 23.1, "mean_absolute_difference_in_changes_between_members_as_percent_of_their_mean_size": 3.1}}}]}